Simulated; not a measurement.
{"reaction": "MgCp(NMe2) → MgCp + NMe2", "what": "Loss of NMe2 from (cyclopentadienyl)(dimethylamido)magnesium as a radical, in the gas", "ligands": {"Cp": "cyclopentadienyl", "NMe2": "dimethylamido"}, "about": "Each species is calculated as one uncharged molecule in vacuum, in its lowest form found, whatever its form in a real solid, liquid or vapour. Molecules are chosen to fill series, and some have never been made.", "series": ["Loss of X from MgCpX as a radical, in the gas", "Loss of NMe2 from Mg(NMe2)Z as a radical, in the gas"], "method": {"program": "The DFT code, in Gaussian basis sets, with all electrons and scalar relativity (X2C).", "structures": "Shapes, conformers and spins were searched with the learned potential OrbMol-v2. The lowest few of each spin were then relaxed in PBE0-D3(BJ), which also gave the harmonic vibrations. That used x2c-TZVPPall on C and H, and the energies' basis on other atoms.", "energies": "Single points on those structures, each with a search for lower electronic states, in x2c-TZVPPall (quadruple zeta from K on) with added diffuse functions, and with no counterpoise correction. Open shells are unrestricted, and so is a singlet where that lowers it. Each species has the spin that is lowest in ωB97M-V, which is the main method. ωB97M(2) is a double hybrid.", "CCSD(T)": "On restricted Hartree–Fock orbitals, in x2c-TZVPPall, plus MP2's change on going to x2c-QZVPPall with added diffuse functions. Hf to Hg instead have cc-pwCVTZ-PP and cc-pwCVQZ-PP, with core potentials. The valence is correlated, with any shells just under it, and the rest is frozen. It isn't extrapolated to a complete basis.", "thermal_terms": "An ideal gas at 1 bar, of rigid rotors with PBE0-D3(BJ)'s unscaled harmonic vibrations. The entropy of modes under about 100 cm⁻¹ is damped by Grimme's formula. Only one conformer counts, so entropies and free energies of floppy molecules are rough. All the methods share these terms, and the spin–orbit shift.", "charges_and_bond_orders": "Intrinsic charges and spin populations come from the DFT code's own form of intrinsic atomic orbitals, and bond orders are Wiberg–Mayer indices in similar orbitals.", "spin_orbit_coupling": "Only degenerate radicals' first-order lowering is counted, from their PBE0 orbitals, or for a free atom from the DFT code's built-in PBE atom."}, "check_against_measurements": "This reaction counts as unchecked, as the check had too few cases like it. On 36 measured main-group bond enthalpies (nearly all to H, halogens or alkyls, and none of them to Ga or In), ωB97M-V is off by a mean of 10 kJ/mol (3.1%), and passes the marks that were set beforehand.", "check_of_the_search": "Of 139 random reactions that were searched again, with 2.5 times the effort and other random starts, 0 of 263 species and 2 of 32 saddles came out over 4 kJ/mol lower. The largest fall in a barrier was 41 kJ/mol (13%). The reaction enthalpies moved by a mean of 0.1 kJ/mol (0.04%). That leaves out 1 whose repeat hadn't ended.", "products_less_reactants": {"enthalpy_at_298_K_kJ_per_mol": {"ωB97M-V": 287.8, "PBE0-D3(BJ)": 261.3, "r²SCAN-D4": 253.6, "ωB97M(2)": 274.9, "CCSD(T)": 286.6}, "agreement": "The 5 values agree on its sign. They span 34 kJ/mol, or 12% of ωB97M-V's.", "its_parts_kJ_per_mol": {"ωB97M-V electronic energy": 296.7, "spin–orbit shift": 0.0, "PBE0-D3(BJ) zero-point energy": -9.6, "heating to 298 K": 0.7}, "PBE0-D3(BJ)_entropy_at_298_K_J_per_mol_K": 155, "ωB97M-V_Gibbs_energy_at_1_bar_kJ_per_mol": {"298 K": 242, "500 K": 209, "700 K": 176}, "D3(BJ)_dispersion's_part_of_PBE0's_value_kJ_per_mol": 9.2}, "the_broken_bond_in_PBE0-D3(BJ)": {"ligand": "NMe2", "distances_Å": {"Mg–N": 1.897}, "bond_order": 0.41, "relaxed_force_constant_N_per_m": 261, "ligand's_intrinsic_charge_e": -0.79, "ligand's_Bader_charge_e": -0.85, "electronic_energy_to_part_the_unrelaxed_fragments_kJ_per_mol": 272, "their_relaxation_afterwards_kJ_per_mol": {"the rest": -1, "the ligand": -2}}, "ceilings_on_the_rate": {"method": "A rough ceiling, as no path was searched: the equilibrium constant, times the rate at which the two products would rejoin if every collision of hard spheres 5 Å across did so, and at most kT/h. A barrier to rejoining, a change of spin or the need to line up makes the real rate lower, perhaps by powers of ten. It's the forward rate alone, in the high-pressure limit, so a small molecule at a reactor's pressure can be far slower, and a surface far faster. The rates aren't checked against measurements, and an error of 10 kJ/mol changes one 8-fold at 300 °C. The methods share their entropies, whose error can be tenfold too, and isn't in the spread.", "200 °C": {"log10_of_the_rate_per_s": {"ωB97M-V": -13.7, "PBE0-D3(BJ)": -10.8, "r²SCAN-D4": -9.9, "ωB97M(2)": -12.3, "CCSD(T)": -13.5}, "spread_across_methods_in_powers_of_ten": 3.8, "in_ωB97M-V": {"set_by": "the products' parting", "ΔH_kJ_per_mol": 286, "log10_of_the_prefactor_of_exp(−ΔH/RT)_per_s": 17.9}}, "300 °C": {"log10_of_the_rate_per_s": {"ωB97M-V": -8.1, "PBE0-D3(BJ)": -5.7, "r²SCAN-D4": -5.0, "ωB97M(2)": -7.0, "CCSD(T)": -8.0}, "spread_across_methods_in_powers_of_ten": 3.1, "in_ωB97M-V": {"set_by": "the products' parting", "ΔH_kJ_per_mol": 285, "log10_of_the_prefactor_of_exp(−ΔH/RT)_per_s": 17.9}}, "400 °C": {"log10_of_the_rate_per_s": {"ωB97M-V": -4.2, "PBE0-D3(BJ)": -2.2, "r²SCAN-D4": -1.6, "ωB97M(2)": -3.2, "CCSD(T)": -4.1}, "spread_across_methods_in_powers_of_ten": 2.7, "in_ωB97M-V": {"set_by": "the products' parting", "ΔH_kJ_per_mol": 284, "log10_of_the_prefactor_of_exp(−ΔH/RT)_per_s": 17.8}}}, "species": [{"species": "MgCp(NMe2)", "name": "(cyclopentadienyl)(dimethylamido)magnesium", "formula": "C7H11MgN", "spin": "singlet", "starts_relaxed": {"by the learned potential": 32, "by DFT, until clearly higher": 1}, "in_PBE0-D3(BJ)": {"bonds_to_the_centre": [{"ligand": "Cp", "count": 1, "binds": "by 5 of its 5 possible donor atoms", "distances_Å": {"Mg–C": [2.308, 2.309, 2.309, 2.31, 2.311]}, "sum_of_those_bonds'_orders": 0.29, "ligand's_intrinsic_charge_e": -0.9}, {"ligand": "NMe2", "count": 1, "distances_Å": {"Mg–N": 1.897}, "bond_order": 0.41, "relaxed_force_constant_N_per_m": 261, "ligand's_intrinsic_charge_e": -0.79}], "angles_degrees": {"Cp–Mg–N": [180]}, "centre's_charge_e": {"intrinsic": 1.69, "Bader": 1.69}, "dipole_moment_D": 1.28, "highest_filled_level_eV": -5.1, "orbital_gap_eV": 4.58, "zero_point_energy_kJ_per_mol": 431.8, "entropy_at_298_K_J_per_mol_K": 420, "strongest_harmonic_infrared_bands_[cm⁻¹,km/mol]": [[804, 278], [1015, 124], [2918, 98], [2930, 405], [3054, 96]], "atoms_Å": "Mg 0.000 0.000 0.000; C -0.781 0.675 -2.066; C -1.495 -0.488 -1.693; C -2.239 -0.189 -0.527; C -1.988 1.161 -0.182; C -1.086 1.694 -1.132; H -0.137 0.775 -2.927; H -1.486 -1.433 -2.215; H -2.905 -0.863 -0.008; H -2.423 1.695 0.650; H -0.715 2.708 -1.155; C 1.366 -1.471 2.176; N 1.461 -0.550 1.078; C 2.814 -0.103 0.906; H 1.992 -2.369 2.029; H 1.688 -1.023 3.132; H 0.339 -1.822 2.320; H 2.903 0.601 0.072; H 3.207 0.411 1.801; H 3.511 -0.934 0.698"}}, {"species": "MgCp", "name": "(cyclopentadienyl)magnesium", "formula": "C5H5Mg", "spin": "doublet", "⟨S²⟩_in_ωB97M-V": 0.75, "starts_relaxed": {"by the learned potential": 24, "by DFT, until clearly higher": 1}, "in_PBE0-D3(BJ)": {"bonds_to_the_centre": [{"ligand": "Cp", "count": 1, "binds": "by 5 of its 5 possible donor atoms", "distances_Å": {"Mg–C": [2.349, 2.349, 2.351, 2.352, 2.353]}, "sum_of_those_bonds'_orders": 0.27, "ligand's_intrinsic_charge_e": -0.94}], "centre's_charge_e": {"intrinsic": 0.94, "Bader": 0.89}, "centre's_intrinsic_spin_population": 0.94, "dipole_moment_D": 0.46, "highest_filled_level_eV": -4.89, "orbital_gap_eV": 2.96, "zero_point_energy_kJ_per_mol": 219.4, "entropy_at_298_K_J_per_mol_K": 295, "strongest_harmonic_infrared_bands_[cm⁻¹,km/mol]": [[383, 48], [802, 247], [1033, 30], [1156, 8], [1470, 5]], "atoms_Å": "Mg 0.000 0.000 0.000; C -0.815 2.184 -0.316; C 0.221 2.251 0.643; C 1.426 1.867 0.013; C 1.135 1.562 -1.337; C -0.250 1.758 -1.540; H -1.852 2.436 -0.150; H 0.114 2.563 1.672; H 2.402 1.834 0.474; H 1.850 1.255 -2.087; H -0.779 1.628 -2.472"}}, {"species": "NMe2", "name": "dimethylaminyl radical", "formula": "C2H6N", "smiles": "C[N]C", "spin": "doublet", "⟨S²⟩_in_ωB97M-V": 0.754}], "run_times": ["search over shapes, conformers and spins, with the learned potential OrbMol-v2, 3 runs (9 to 20 atoms): 11 to 112 s each on 4 vCPUs (AMD EPYC).", "PBE0-D3(BJ) relaxations and vibrations, in the DFT code (20 atoms): 153 s on 8 vCPUs (AMD EPYC).", "single points in four functionals, with PBE0's charges and bond orders, in the DFT code (20 atoms): 146 s on 8 vCPUs (AMD EPYC).", "PBE0-D3(BJ) relaxations and vibrations, in the DFT code, 2 runs (9 to 11 atoms): 16 to 46 s each on 4 vCPUs (AMD EPYC).", "single points in four functionals, with PBE0's charges and bond orders, in the DFT code, 2 runs (9 to 11 atoms): 31 to 67 s each on 4 vCPUs (AMD EPYC).", "CCSD(T) in a triple-zeta basis, and MP2 in a quadruple-zeta one, in the DFT code, 2 runs (11 to 20 atoms): 84 to 640 s each on 16 vCPUs (AMD EPYC).", "CCSD(T) in a triple-zeta basis, and MP2 in a quadruple-zeta one, in the DFT code (9 atoms): 28 s on 8 vCPUs (AMD EPYC).", "PBE0-D3(BJ) single points of the two unrelaxed fragments, in the DFT code (11 atoms): 11 s on 4 vCPUs (AMD EPYC)."]}